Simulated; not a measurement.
{"formula": "SrMn2CrF8", "space_group": "Cmmm", "property": "electric field gradients and quadrupole couplings", "method": {"name": "r²SCAN+U (U = 1.7 eV on Mn and 1 eV on Cr)", "program": "dft", "known_error": "In our tests on 74 crystals, none a known magnet or with a U, 83 quadrupole couplings lay typically 10% from the measured ones, but small ones can be far off, and in four salts with nearly degenerate d orbitals Fe's Mössbauer splittings were mostly 1.6 to 3 times too large."}, "notes": ["The gradients are for atoms at rest. Vzz is the tensor's principal value of largest size. A coupling is the size of eQVzz/h, for the isotope's tabulated quadrupole moment Q (Stone, IAEA, INDC(NDS)-0833, 2021). A site's number counts its element's sites in the structure's order.", "The gradients are those of the magnetic state, whose order, uneven filling of the orbitals or slight distortion can give a site a gradient or an asymmetry that the structure's symmetry forbids. Where it makes a site's atoms differ, the largest is given. An NQR line leaves out the hyperfine field of that order, which would split it.", "The remaining notes are on the crystal's structure and ground state.", "In our tests on five chlorides and bromides, the gap in r²SCAN with a U was up to 1.5 eV too narrow. We have tested no fluoride, whose gap may be several eV too narrow.", "r²SCAN+U can choose the wrong magnetic order, or give one to a crystal that really has none."], "caution": "Some of these results are doubtful; see the notes after them.", "values": {"sites": {"Sr": {"Vzz_1e21_V_per_m2": -7.19, "asymmetry": 0.99, "isotope": "87Sr", "quadrupole_coupling_size_MHz": 53.0, "highest_NQR_line_MHz": 8.1}, "Mn": {"Vzz_1e21_V_per_m2": 2.54, "asymmetry": 0.95, "Vzz_axis": "along b", "isotope": "55Mn", "quadrupole_coupling_size_MHz": 20.3, "highest_NQR_line_MHz": 5.4}, "Cr": {"Vzz_1e21_V_per_m2": -8.89, "asymmetry": 0.02, "isotope": "53Cr", "quadrupole_coupling_size_MHz": 32.2, "highest_NQR_line_MHz": 16.1}, "F1": {"Vzz_1e21_V_per_m2": 3.86, "asymmetry": 0.5}, "F2": {"Vzz_1e21_V_per_m2": -6.0, "asymmetry": 0.16}, "F3": {"Vzz_1e21_V_per_m2": 6.88, "asymmetry": 0.35}}}, "structure": {"cell": {"a": 7.025, "b": 7.389, "c": 6.79}, "sites": [["Sr", "2a", 0, 0, 0], ["Mn", "4l", 0, 0.5, 0.2631], ["Cr", "2d", 0, 0, 0.5], ["F", "4i", 0, 0.327, 0], ["F", "4j", 0, 0.3159, 0.5], ["F", "8o", 0.1983, 0, 0.2843]], "relaxed_in": "r²SCAN+U (U = 1.7 eV on Mn and 1 eV on Cr)", "starting_structure": "a calculated one from the Alexandria database"}, "ground_state": {"method": "r²SCAN+U", "program": "dft", "energy_above_hull_meV_per_atom": 78, "magnetic_order": "antiferromagnetic"}, "notes_on_the_results": {"notes": ["By Löwdin's projections, Mn's d orbitals hold 5.18 electrons, and dxy + dx²−y² − (dxz + dyz)/2 − dz² is +0.01, with z along the axis of Vzz. These counts move charge from anions to cations, so they compare only between sites with like neighbours, and to about 0.03 electron. A positive imbalance makes Vzz more positive, but uneven p orbitals, which aren't counted, often outweigh it.", "Where the asymmetry is near 1, Vzz's sign and axis say little.", "The remaining notes are on the crystal's structure and ground state.", "The electrons with a U may settle in several states, and this is the lowest that a search found in this cell."]}, "run_times": {"this_property": ["r²SCAN+U single point with electric field gradients (24 atoms, 128 k-points, spin-polarised): 27 s on 16 vCPUs (AMD EPYC).", "r²SCAN+U single point (24 atoms, 128 k-points, spin-polarised): 33 s on 16 vCPUs (AMD EPYC).", "Together these used 16 vCPU-minutes."]}}